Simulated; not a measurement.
{"material": "amorphous SiO₂/largely crystalline HfO₂ with an oxide layer of 75% Pr and 25% Sr", "family": "dipole layers between amorphous silica and largely crystalline hafnia", "design": {"dopant": "Sr", "codopant": "Pr", "share": 75}, "added_cations_1e14_per_cm2": {"Pr": 5.44, "Sr": 1.81}, "method": "Learned potentials made this structure. NEP89 quenched the two films, and PET-MAD relaxed them, and then, with every mass set to 25 u, melted the middle of the stack at 5000 K, held it at 3200 K for 4.5 ps, cooled it to 1400 K in 9 ps and then to 100 K, and relaxed it. r²SCAN in our DFT code at 500 eV (PAW, Γ point, dipole correction) then relaxed it for up to 12 steps, towards 0.12 eV/Å. Atoms tagged 0 stayed where the potentials put them, and those tagged 2 moved as one body. The undoped stacks' and crystalline oxides' values were calculated beforehand in our DFT code, with the same PAW files. A threshold shift is the vacuum step of a blank, which is the same stack with a layer of HfO₂, less this stack's. The learned potential is poor for open 4f shells, so it melted La in place of Pr, and only the DFT relaxation tells the two apart. There Pr is trivalent, with its 4f electrons held in the core, so their levels are left out of the gap.", "check_against_measurements": "This method missed its check: for six elements, differences between mean shifts were 0.32 V off, where 0.25 was allowed and predicting no change gives 0.44. That supports a large change's direction, and not its size. The other quantities are unchecked. No measured shift was compared for Pr. Measured with Sr alone, in other stacks: the most negative of five caps of unknown dose (Kirsch et al., Applied Physics Letters, 2008), whose shifts were 0.25 to 0.6 V in size (Sivasubramani et al., VLSI Symposium 2007).", "limits": "There is no silicon channel, gate metal or fixed charge, and the layer was put at the interface by hand. The potentials have no explicit long-range electrostatics. PET-MAD's energies favour large dipoles more than r²SCAN's do, so it probably exaggerates differences between layers. The slab's free faces can set its gap. The melt's height is fixed by an assumed volume for each oxide, which the added thickness mostly repeats.", "note": "This is one small glass. Its step scatters from glass to glass by 0.6 to 1.2 V, depending on the layer, so only the mean of many is a prediction. A state's shares are as our DFT code divides it among the atoms, and another division would give other shares.", "caution": "Some of these results are doubtful; see the notes after them.", "zero_of_the_shifts": "The blank only adds HfO₂ to HfO₂, which should shift nothing, yet its vacuum step lies 0.26 ± 0.05 V from that of the stack with no layer, for an unknown cause. So the zero of these shifts is unsure by about that much, and those from the blank were mostly more negative than the measured ones.", "threshold_shift_of_all_cells_V": {"mean": -0.801, "standard_error": 0.067, "cells": 128, "mean_from_the_stack_with_no_layer": -0.536}, "r2SCAN": {"vacuum_step_hafnia_less_silica_eV": -0.217, "slab_gap_eV": 3.763, "highest_filled_state_shares": {"O": 0.94, "Si": 0.01, "Hf": 0.0, "Pr": 0.05, "Sr": 0.0}, "lowest_empty_state_shares": {"O": 0.62, "Si": 0.23, "Hf": 0.01, "Pr": 0.13, "Sr": 0.0}, "threshold_shift_V": -1.463, "largest_force_left_eV_per_angstrom": 0.207, "dopants": {"Pr": {"effective_coordination_number": 5.01, "oxygen_bond_angstrom": 2.406, "share_of_its_oxygens_on_Si": 0.81, "share_of_its_oxygens_on_Hf": 0.24}, "Sr": {"effective_coordination_number": 4.63, "oxygen_bond_angstrom": 2.463, "share_of_its_oxygens_on_Si": 0.7, "share_of_its_oxygens_on_Hf": 0.3}}, "Si_O_Si_bridges": 39, "oxygens_on_one_Si": 18, "O_O_bonds": 0}, "structure_from_the_learned_potentials": {"cell_angstrom": [10.5, 10.5, 29.0], "elements": "O O Si O O Si O Si Si O O O Si O O O O O O O O O O Si O O O O O Si Si O Si Si O O O O Si O O O O Si Si O Si Si Si O O Si Si O Si O O O Si O O O Si O Si O O Si O O O Si O O Hf O O O Hf O Hf O O O O O O Hf O O Hf O O O O O Hf O Hf O Hf O Hf O Hf Hf O Hf Hf Hf O Hf O O Hf O O Hf O Hf O Hf O O O O O O O O Hf Hf O Hf O O O O Hf O Hf O O O Pr Pr O O Sr Sr O O Pr O Pr O O O Pr Pr O O O", "tags": "1011100100000111101111000110011001011110001000101000001011010010000110101212212112111221121111211222112222122221212121221122122111121112222112121111111111111111111", "positions_angstrom": [[7.137, 8.356, 11.617], [4.267, 9.809, 8.671], [1.736, 4.886, 10.541], [10.086, 1.602, 12.193], [6.041, 2.2, 15.292], [1.011, 0.326, 6.624], [6.202, 9.382, 6.75], [4.614, 0.431, 9.853], [4.406, 6.244, 7.092], [1.91, 1.123, 5.522], [3.037, 5.492, 7.483], [6.726, 3.792, 5.063], [10.164, 8.204, 6.511], [0.947, 6.272, 10.014], [8.837, 9.994, 10.589], [3.926, 8.025, 12.613], [7.335, 1.915, 11.45], [7.624, 4.59, 7.481], [2.279, 8.928, 10.156], [3.121, 1.048, 9.906], [0.885, 4.056, 11.655], [0.608, 0.513, 10.041], [8.337, 10.475, 7.741], [10.288, 6.881, 9.052], [7.386, 8.302, 8.789], [1.921, 3.961, 9.229], [4.781, 9.988, 11.171], [5.408, 3.419, 7.344], [9.9, 5.67, 8.046], [4.232, 9.676, 12.769], [7.063, 8.822, 13.29], [10.489, 1.35, 7.329], [3.357, 1.663, 6.049], [5.421, 3.673, 15.26], [8.288, 2.269, 6.409], [5.472, 6.036, 18.291], [3.029, 5.64, 11.139], [9.829, 6.864, 13.475], [8.139, 8.547, 10.332], [9.252, 4.658, 5.559], [2.946, 2.609, 7.33], [0.332, 9.541, 5.898], [3.046, 0.046, 13.304], [2.288, 4.052, 7.658], [7.985, 3.82, 6.091], [8.599, 2.178, 9.045], [7.163, 2.23, 9.954], [4.647, 9.438, 7.13], [1.985, 10.389, 9.493], [0.233, 6.815, 5.876], [1.908, 10.267, 7.848], [6.268, 4.406, 8.334], [8.918, 1.454, 7.647], [4.84, 5.424, 5.726], [0.152, 3.098, 12.801], [10.433, 8.205, 8.125], [10.136, 4.358, 16.395], [6.531, 3.766, 9.753], [7.622, 9.087, 7.404], [9.238, 7.345, 10.23], [4.16, 0.255, 6.277], [5.475, 5.844, 8.301], [10.16, 0.19, 11.305], [4.175, 7.852, 6.883], [10.364, 5.351, 6.514], [8.543, 8.26, 6.351], [1.026, 4.237, 6.657], [1.75, 7.37, 15.895], [3.203, 7.359, 16.781], [4.233, 2.712, 5.133], [5.914, 1.25, 9.376], [5.255, 3.833, 5.748], [8.612, 2.503, 18.196], [6.855, 0.75, 23.877], [7.3, 2.476, 19.8], [6.858, 4.249, 23.887], [1.604, 0.748, 23.878], [8.332, 0.677, 19.867], [2.899, 9.49, 23.508], [5.874, 2.354, 18.352], [7.11, 6.037, 19.682], [9.625, 2.498, 22.118], [5.814, 0.678, 20.313], [0.555, 0.824, 20.176], [4.329, 4.104, 16.478], [9.296, 7.75, 23.93], [6.903, 5.996, 21.925], [4.674, 4.035, 18.476], [5.779, 4.226, 20.228], [6.9, 9.5, 21.92], [1.773, 5.986, 19.914], [3.064, 0.776, 20.238], [3.322, 9.668, 18.315], [5.73, 7.83, 20.167], [6.904, 2.506, 21.923], [0.563, 5.918, 18.417], [9.733, 4.261, 18.396], [1.652, 5.994, 21.925], [2.902, 2.494, 23.511], [6.856, 7.751, 23.878], [7.225, 9.453, 19.739], [8.262, 4.33, 19.913], [8.151, 9.496, 23.504], [4.372, 9.492, 22.118], [0.238, 0.748, 22.404], [8.152, 2.496, 23.508], [5.823, 9.575, 18.135], [8.152, 5.996, 23.51], [2.9, 5.991, 23.513], [0.237, 7.746, 22.404], [4.045, 7.744, 23.935], [4.487, 0.754, 18.811], [4.05, 4.242, 23.937], [9.806, 0.69, 16.249], [5.486, 7.744, 22.407], [0.5, 7.783, 20.242], [4.374, 5.994, 22.125], [9.834, 0.77, 18.269], [1.603, 7.743, 23.88], [0.241, 4.247, 22.408], [3.023, 4.457, 19.55], [1.878, 9.548, 19.807], [9.296, 0.744, 23.929], [9.623, 9.498, 22.112], [0.251, 7.511, 16.53], [4.044, 0.738, 23.931], [1.654, 2.504, 21.924], [8.532, 9.41, 18.036], [0.522, 4.161, 20.274], [4.491, 4.226, 14.02], [4.459, 7.91, 18.423], [5.491, 4.246, 22.412], [3.01, 7.607, 19.75], [1.869, 2.491, 19.78], [3.336, 2.348, 18.266], [4.376, 2.496, 22.124], [1.65, 9.495, 21.921], [9.3, 4.245, 23.931], [5.486, 0.744, 22.405], [8.293, 7.715, 19.952], [9.844, 7.757, 18.417], [1.607, 4.246, 23.886], [8.157, 9.852, 13.871], [9.624, 5.997, 22.121], [1.096, 7.432, 12.633], [8.778, 5.747, 15.041], [1.188, 2.604, 13.974], [6.808, 7.465, 14.144], [7.775, 1.953, 13.59], [7.31, 0.016, 16.149], [5.668, 9.724, 13.549], [1.816, 8.535, 14.756], [1.749, 3.792, 15.907], [0.273, 9.644, 12.364], [4.672, 6.375, 14.597], [8.484, 6.069, 18.023], [9.39, 3.815, 13.468], [6.545, 4.88, 15.335], [4.074, 7.571, 10.384], [0.828, 0.127, 14.453], [0.682, 2.557, 18.148], [0.565, 9.535, 18.334], [1.984, 5.968, 15.025]]}, "structure_after_r2SCAN": {"cell_angstrom": [10.5, 10.5, 29.0], "elements": "O O Si O O Si O Si Si O O O Si O O O O O O O O O O Si O O O O O Si Si O Si Si O O O O Si O O O O Si Si O Si Si Si O O Si Si O Si O O O Si O O O Si O Si O O Si O O O Si O O Hf O O O Hf O Hf O O O O O O Hf O O Hf O O O O O Hf O Hf O Hf O Hf O Hf Hf O Hf Hf Hf O Hf O O Hf O O Hf O Hf O Hf O O O O O O O O Hf Hf O Hf O O O O Hf O Hf O O O Pr Pr O O Sr Sr O O Pr O Pr O O O Pr Pr O O O", "tags": "1011100100000111101111000110011001011110001000101000001011010010000110101212212112111221121111211222112222122221212121221122122111121112222112121111111111111111111", "positions_angstrom": [[7.079, 8.261, 11.518], [4.267, 9.809, 8.671], [1.836, 4.952, 10.49], [10.102, 1.628, 12.029], [5.921, 2.03, 15.035], [1.011, 0.326, 6.624], [6.202, 9.382, 6.75], [4.626, 0.47, 9.83], [4.406, 6.244, 7.092], [1.91, 1.123, 5.522], [3.037, 5.492, 7.483], [6.726, 3.792, 5.063], [10.164, 8.204, 6.511], [0.975, 6.289, 9.974], [8.83, 9.951, 10.566], [4.09, 8.06, 12.521], [7.285, 1.841, 11.423], [7.624, 4.59, 7.481], [2.314, 8.9, 10.146], [3.117, 1.029, 9.909], [1.03, 4.083, 11.579], [0.581, 0.464, 9.936], [8.337, 10.475, 7.741], [10.288, 6.881, 9.052], [7.386, 8.302, 8.789], [1.991, 3.969, 9.226], [4.9, 10.019, 11.115], [5.408, 3.419, 7.344], [9.9, 5.67, 8.046], [4.386, 9.712, 12.724], [7.156, 8.755, 13.173], [10.489, 1.35, 7.329], [3.357, 1.663, 6.049], [5.406, 3.518, 14.775], [8.288, 2.269, 6.409], [5.84, 6.208, 17.803], [3.112, 5.771, 11.042], [9.968, 6.847, 13.177], [8.142, 8.509, 10.306], [9.252, 4.658, 5.559], [2.946, 2.609, 7.33], [0.332, 9.541, 5.898], [3.258, 0.182, 13.187], [2.288, 4.052, 7.658], [7.985, 3.82, 6.091], [8.599, 2.178, 9.045], [7.157, 2.225, 9.942], [4.647, 9.438, 7.13], [1.996, 10.357, 9.49], [0.233, 6.815, 5.876], [1.908, 10.267, 7.848], [6.268, 4.406, 8.334], [8.918, 1.454, 7.647], [4.84, 5.424, 5.726], [0.243, 3.09, 12.624], [10.433, 8.205, 8.125], [10.444, 4.518, 15.938], [6.552, 3.775, 9.753], [7.622, 9.087, 7.404], [9.222, 7.304, 10.2], [4.16, 0.255, 6.277], [5.475, 5.844, 8.301], [10.16, 0.179, 11.228], [4.175, 7.852, 6.883], [10.364, 5.351, 6.514], [8.543, 8.26, 6.351], [1.026, 4.237, 6.657], [2.062, 7.46, 15.518], [3.535, 7.411, 16.357], [4.233, 2.712, 5.133], [5.897, 1.299, 9.296], [5.255, 3.833, 5.748], [8.95, 2.691, 17.748], [7.224, 0.919, 23.384], [7.643, 2.664, 19.325], [7.227, 4.418, 23.394], [1.973, 0.917, 23.385], [8.659, 0.846, 19.394], [3.268, 9.659, 23.016], [6.212, 2.56, 17.899], [7.471, 6.201, 19.208], [9.994, 2.667, 21.625], [6.142, 0.84, 19.808], [0.898, 0.993, 19.692], [4.706, 4.397, 16.065], [9.666, 7.919, 23.437], [7.272, 6.165, 21.433], [5.02, 4.222, 18.049], [6.141, 4.416, 19.761], [7.269, 9.669, 21.427], [2.133, 6.154, 19.432], [3.412, 0.957, 19.704], [3.658, 9.822, 17.806], [6.075, 7.991, 19.698], [7.273, 2.675, 21.431], [0.926, 6.072, 17.944], [10.09, 4.43, 17.913], [2.021, 6.163, 21.433], [3.271, 2.663, 23.018], [7.225, 7.92, 23.386], [7.557, 9.603, 19.289], [8.619, 4.513, 19.443], [8.52, 9.665, 23.011], [4.741, 9.661, 21.625], [0.607, 0.917, 21.911], [8.521, 2.665, 23.015], [6.151, 9.706, 17.687], [8.521, 6.166, 23.018], [3.27, 6.16, 23.02], [0.606, 7.916, 21.912], [4.414, 7.913, 23.443], [4.824, 0.931, 18.284], [4.419, 4.411, 23.445], [9.917, 0.829, 15.824], [5.855, 7.913, 21.915], [0.858, 7.962, 19.743], [4.743, 6.163, 21.632], [10.107, 0.928, 17.82], [1.973, 7.912, 23.388], [0.61, 4.416, 21.915], [3.37, 4.612, 19.108], [2.217, 9.726, 19.297], [9.666, 0.913, 23.436], [9.992, 9.667, 21.619], [0.575, 7.672, 16.128], [4.414, 0.908, 23.438], [2.023, 2.673, 21.432], [8.858, 9.539, 17.621], [0.877, 4.314, 19.778], [4.172, 3.956, 13.795], [4.811, 8.063, 17.969], [5.86, 4.415, 21.919], [3.36, 7.776, 19.275], [2.208, 2.659, 19.275], [3.672, 2.542, 17.73], [4.746, 2.665, 21.631], [2.019, 9.664, 21.429], [9.669, 4.414, 23.439], [5.855, 0.913, 21.913], [8.64, 7.859, 19.51], [10.179, 7.912, 17.963], [1.976, 4.416, 23.393], [8.311, 9.771, 13.585], [9.994, 6.166, 21.629], [1.313, 7.506, 12.408], [8.866, 5.71, 14.65], [1.283, 2.564, 13.757], [6.932, 7.422, 14.075], [7.896, 2.118, 13.534], [7.511, -0.056, 15.772], [5.803, 9.685, 13.521], [2.122, 8.622, 14.397], [2.112, 3.853, 15.474], [0.384, 9.674, 12.242], [4.793, 6.259, 14.314], [8.813, 6.23, 17.525], [9.483, 3.852, 13.221], [6.651, 4.522, 14.373], [4.269, 7.685, 10.302], [1.045, 0.168, 14.235], [1.027, 2.693, 17.634], [0.902, 9.731, 17.823], [2.276, 6.078, 14.615]]}, "notes_on_the_results": {"known_limit": "Where our DFT code holds a lanthanide's 4f shell in the core, it uses pslibrary's PAW files with an added f projector. That projector was set by agreement with VASP, so a repeat in VASP isn't wholly independent. "}, "run_times": ["melt and quench of 2 cells with the learned potential PET-MAD, 64 runs (163 atoms): 2,326 to 5,967 s each on 4 vCPUs (AMD EPYC, Intel Xeon).", "r²SCAN relaxation in our DFT code, 128 runs (163 atoms): 181 to 1,067 s each on 16 vCPUs (AMD EPYC, Intel Xeon).", "HSE06 single point in our DFT code, 4 runs (163 atoms): 485 to 1,467 s each on 16 vCPUs (AMD EPYC, Intel Xeon)."]}